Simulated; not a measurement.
{"step": "Ru(CH2CHCHCH2)(PhEt)* → Ru(PhEt)* + CH2CHCHCH2*", "covered_by": "O*, 10 in the cell, or 5.9 a nm²", "abbreviations": {"PhEt": "ethylbenzene, C8H10"}, "face": "Ru(10-15)", "about": "Part of a network of reactions for the thermal atomic layer deposition of Ru on itself. The slab was cut from the crystal at rev-vdW-DF2's lattice (a = 2.711, c = 4.276 Å), and is 7.2 Å thick, with its lowest 50% of atoms held. It has narrow (0001) terraces, between steps of both close-packed sorts. In rev-vdW-DF2's tests of this slab with Cl, CO and an adatom, a finer k-mesh than the energies' moved an energy of adsorption by up to 0.01 eV (0.6%), a wider cell (where the site was the same) by 0.01 eV (0.6%), and more held layers by 0.13 eV (7.0%), where the percentages are of those energies' mean size.", "method": "Plane-wave PAW DFT in our DFT code. rev-vdW-DF2 made the structures and vibrations, from starts that learned potentials proposed, and r²SCAN+rVV10, optB88-vdW and RPBE are single points on those structures. optB88-vdW is close kin to rev-vdW-DF2, so their agreement shows little. RPBE has no dispersion, so it binds large fragments too weakly, to the slab and to each other. A star marks what is adsorbed. Energies are electronic, with no zero-point energy unless they say so. PET-MAD ran with D3 dispersion. The slab is Ru100, with its lowest 50 atoms held, in a cell of 1.69 nm² by 25 Å, with a dipole correction. Its k-mesh is 2×2 shifted for structures and 2×2 shifted for energies, which are extrapolated from a Gaussian smearing of 0.2 eV. Each energy had a search for lower electronic states. rev-vdW-DF2's also tested for a magnet, and the other methods have spin only where it found one. In a bond or a structure the slab's atoms are marked (s) and the layer's (l), and z is from the slab's highest atom under the layer alone. Atoms count as bonded within 1.22 times the sum of their covalent radii plus 0.1 Å, and hollows of different stacking aren't told apart. Wavenumbers are with the slab held still, so by the reduced mass the stretch of a bond to one of its atoms is too low, by up to about half where that atom is much the lighter. The layer is held still too, so the stretch of a heavy atom's bond to one of its light atoms can be several times too low. The layer's copies are spectators, and whatever the equation names is added to them. Every structure has that same count, which stay whole on the slab but are arranged anew, and its energy is taken against the layer alone, as its own search arranged it, which needn't be the lowest way. What is added can squeeze the spectators into the rest of a small cell, which can cost more than on a wide face at this coverage. Only a metal atom that is added, bare or in a complex, may bond to spectators, and not if one of its ligands is their like. Any other bond to one counts as another species, and so as another step. Whether such a layer would form, or last at a process's temperature, isn't tested here. Each reactant and product is at its lowest found, in a cell of its own with the whole layer. But Ru(CH2CHCHCH2)(PhEt)* was sought by landing the free molecule, so a lower form may lie behind a barrier. A path may pass through such a form, and the values still count from the given one.", "the_layer_alone_in_rev-vdW-DF2": {"copies_by_their_bonds": {"O to 3 Ru": 8, "O to 2 Ru": 2}}, "search": "The learned potential PET-MAD began 32 scans, tried tops in 64 further arrangements of the spectators, and refined the lowest. DFT tried 3 of its lowest paths, and a lower one may exist. Moves between sites, of the spectators too, are taken to be faster than the step.", "known_errors": ["Against 15 barriers of small molecules on Ru, Rh, Ir and NiAl, derived from measurements (three are those of functionals that match molecular beams, one of them RPBE), the mean absolute error was 0.41 eV (46% of the mean size) in rev-vdW-DF2, 0.50 (55%) in r²SCAN+rVV10, 0.35 (39%) in optB88-vdW and 0.16 (18%) in RPBE. On average rev-vdW-DF2 put the 7 from the gas 0.56 eV (77%) too low, the 5 splittings on the surface 0.29 eV (31%) too low and the 3 recombinations 0.28 eV (22%) too high. In rev-vdW-DF2, 29 differences between them of over 0.2 eV (0.87 on average) were 58% off, and 86% had the right sign. So rev-vdW-DF2 missed our pass mark (0.2 eV and 25%, with differences under 50% off and 85% right in sign). RPBE met it. Trends between faces are barely tested. No measured case had a halogen, a precursor or a large ligand, or was on Mo or a silicide.", "In all 26 whole reactions that were checked against tabulated enthalpies (of metal halides, carbonyls and RuO₄), all four methods put the way from the gaseous precursor to the film too far uphill, by a mean 1.6 to 1.9 eV a molecule (47% to 57% of the mean size). Their spread doesn't show this error, and how it's shared among the steps is unknown.", "That check is of clean faces. Among spectators only two values were checked, water's binding among O on Ru and CO's barrier to burning among O on Rh (with 0.44 of a layer, against the measured 0.5), and the mean absolute error was 0.18 eV (20% of the mean size) in rev-vdW-DF2, 0.33 (37%) in r²SCAN+rVV10, 0.18 (21%) in optB88-vdW and 0.27 (30%) in RPBE. These are too few for a pass.", "A lower arrangement may exist. A fragment that is no step's reactant has seldom had such a start.", "Of 161 random states and tops on covered faces, a search twice as long from another seed found one lower by over 0.1 eV for 29 (18%), by 1.12 eV at most, and only a higher one for 25. It found one for 1 of the 2 that had none.", "In 14 random cases with no spin in the narrower cells, VASP's r²SCAN+rVV10 gave the saddles' heights over their two ends within 0.008 eV of this program's on average (1.0% of their mean size), and 0.04 eV at worst."], "outcome": "The top is a saddle that was converged on DFT's forces, with a negative curvature along its mode. DFT relaxations from its two sides gave the structures before and after it. Those could stop at 0.05 eV/Å, so either may be a shelf and no true minimum.", "top_above_the_reactants_eV": {"covered": {"rev-vdW-DF2": 0.05, "r²SCAN+rVV10": -0.04, "optB88-vdW": 0.03}}, "top_above_the_free_molecule_eV": {"covered": {"rev-vdW-DF2": -2.9, "r²SCAN+rVV10": -3.35, "optB88-vdW": -2.94, "RPBE": 0.11, "range": "3.46 eV, 149% of their mean size (0.45 eV without RPBE)", "signs": "differ, but only by RPBE's"}, "clean": {"rev-vdW-DF2": -5.03, "r²SCAN+rVV10": -5.51, "optB88-vdW": -4.98, "RPBE": -2.35}}, "rise_of_the_top_from_the_clean_face_eV": {"rev-vdW-DF2": 2.13, "r²SCAN+rVV10": 2.16, "optB88-vdW": 2.04, "RPBE": 2.46, "range": "0.42 eV, 19% of their mean size (0.12 eV without RPBE)", "signs": "agree"}, "entrance": "PET-MAD pressed the molecule through the layer onto the slab and lifted it off in several ways, and DFT relaxed only the highest point of the lowest one or two, with the height of its centre held and springs that keep its bonds from stretching far, which can raise it. A point whose layer then moved by over 0.8 Å is passed over, so the easiest way in may be lower. It lay 2.4 Å from the slab, and at -0.75 eV against the free molecule in rev-vdW-DF2. So no clear barrier over the gas was seen, but the potential may hide one further in.", "rates": {"about": "By transition-state theory, at kT/h over the highest in free energy of the top and the two sides, with no tunnelling, diffusion or count of equivalent paths. Where two fragments meet, a constant is per site, and is to be multiplied by both coverages. The adsorbate's atoms vibrate harmonically on a rigid slab, with imaginary modes and those under 50 cm⁻¹ raised to that, which understates the entropy of what is loosely bound. They leave out the layer's own vibrations and the entropy of its arrangements. The products apart have no energy here, so no rise to them is counted.", "°C": [200, 300, 400], "forward": {"rev-vdW-DF2_zero_point_change_to_the_top_eV": 0.0, "rev-vdW-DF2_prefactor_over_the_top_at_300_°C_per_s": "7.8e+12", "log10_rate_constant_per_s": {"rev-vdW-DF2": [12.3, 12.4, 12.5], "r²SCAN+rVV10": [13.0, 13.1, 13.1], "optB88-vdW": [12.5, 12.6, 12.7], "RPBE": [11.2, 11.5, 11.7], "range": [1.8, 1.6, 1.4], "range_without_RPBE": [0.7, 0.7, 0.6]}}, "from_the_gas": {"about": "Of an ideal gas that is trapped at every collision, and then either leaves or takes this step, on 15 sites a nm². It assumes a free way to where the path begins, which may be a ready hole in the layer, so the real chance may be orders of magnitude lower.", "collisions_per_site_and_s_at_10_Pa": [5000.0, 4500.0, 4200.0], "log10_chance_per_collision_if_the_way_in_is_free": {"rev-vdW-DF2": [0.0, 0.0, 0.0], "r²SCAN+rVV10": [0.0, 0.0, 0.0], "optB88-vdW": [0.0, 0.0, 0.0], "RPBE": [-6.3, -6.0, -5.8], "range": [6.3, 6.0, 5.8], "range_without_RPBE": [0.0, 0.0, 0.0]}}}, "in_rev-vdW-DF2": {"apart": {"Ru(CH2CHCHCH2)(PhEt)*": "Ru to 5 Ru; C to 2 Ru (×2); C to 1 Ru (×3)"}, "along_the_path": {"before": {"eV_against_the_top_on_the_structures_mesh": -0.03, "parting_Ru1–C9_Å": 2.46, "bonded": "Ru to 5 Ru; C to 1 Ru (×5); C to 2 Ru"}, "top": {"eV_against_the_top_on_the_structures_mesh": 0.0, "parting_Ru1–C9_Å": 2.79, "bonded": "Ru to 5 Ru; C to 2 Ru (×2); C to 1 Ru (×3)"}, "after": {"eV_against_the_top_on_the_structures_mesh": -1.21, "parting_Ru1–C9_Å": 3.87, "bonded": "Ru to 5 Ru; C to 1 Ru (×6); Ru to a spectator's O"}}, "at_the_top": {"bonds_to_the_slab_Å": {"Ru1–Ru(s)": [2.6, 2.62, 2.64, 2.73, 2.74], "C2–Ru(s)": [2.23, 2.4], "C5–Ru(s)": [2.17], "C9–Ru(s)": [2.49], "C22–Ru(s)": [2.21, 2.42], "C24–Ru(s)": [2.23]}, "own_bonds_Å": {"C2–C5": 1.44, "C5–C7": 1.43, "C7–C9": 1.41, "C12–C16": 1.53, "Ru1–C19": 2.17, "C16–C19": 1.5, "Ru1–C20": 2.26, "C19–C20": 1.43, "C20–C22": 1.48, "C22–C24": 1.44, "C24–C26": 1.42, "Ru1–C28": 2.32, "C19–C28": 1.44, "C26–C28": 1.41}, "bader_charge_e": -0.11, "bader_charges_e": {"Ru1": 0.31, "C2": -0.21, "C5": -0.1, "C7": -0.07, "C9": -0.16, "C12": 0.03, "C16": 0.07, "C19": -0.07, "C20": -0.08, "C22": -0.17, "C24": -0.1, "C26": -0.04, "C28": -0.11}, "work_function_eV": {"the_layer_alone": 5.87, "with_it": 4.63}, "wavenumbers_cm-1": "21i 34 60 64 78 106 112 117 133 156 166 187 199 218 252 279 284 306 337 348 370 401 472 474 528 555 575 634 650 681 728 762 770 794 830 853 866 885 892 920 923 932 937 956 966 1007 1022 1038 1045 1057 1082 1131 1153 1166 1217 1219 1262 1284 1299 1336 1358 1363 1364 1403 1415 1422 1444 1446 1450 1463 1466 2716 2903 2931 2940 2941 2969 2978 3011 3022 3038 3044 3065 3071 3081 3087 3096", "to_the_nearest_spectators_Å": ["H4–O(l) 2.55", "H17–O(l) 2.70", "Ru1–O(l) 2.71"], "structure_Å": "Ru1 0.00 0.00 0.65; C2 3.96 -4.00 1.60; H3 2.96 -4.45 1.71; H4 4.76 -4.67 1.97; C5 4.15 -2.62 1.96; H6 5.10 -2.28 2.36; C7 3.05 -1.70 1.99; H8 3.22 -0.75 2.50; C9 1.77 -1.99 1.48; H10 0.87 -1.57 1.95; H11 1.57 -2.98 1.05; C12 -2.72 0.62 4.27; H13 -3.14 1.58 3.94; H14 -3.54 0.03 4.70; H15 -1.98 0.81 5.06; C16 -2.09 -0.13 3.09; H17 -2.87 -0.31 2.32; H18 -1.73 -1.12 3.40; C19 -0.96 0.65 2.48; C20 -1.16 1.71 1.55; H21 -2.19 1.93 1.24; C22 -0.21 2.84 1.47; H23 -0.69 3.85 1.57; C24 1.11 2.67 2.03; H25 1.76 3.52 2.23; C26 1.42 1.40 2.59; H27 2.44 1.22 2.92; C28 0.40 0.47 2.89; H29 0.64 -0.38 3.53; Ru(s) -0.69 1.10 -1.65; Ru(s) 0.65 -1.31 -1.65; Ru(s) -1.90 -1.09 -0.79; Ru(s) 1.15 2.19 -0.14; Ru(s) 2.60 -0.30 -0.15; Ru(s) 3.96 -2.68 -0.20; Ru(s) 5.20 -4.98 -0.20; Ru(s) 0.07 4.54 -0.24; O(l) 6.78 -5.70 0.82; O(l) -5.31 0.04 1.23; O(l) -1.34 -2.36 0.65"}}, "notes": ["Where a top lies below the reactants or the products, the barrier is only the rise to the higher of those."], "notes_on_the_results": {"doubts": ["Ru(CH2CHCHCH2)(PhEt)* on the clean face has a ring that lies on the slab, and holds its Ru by only one carbon, so it's well on the way to splitting."]}, "run_times": ["a search for a fragment's layers with the learned potential PET-MAD (140 atoms): 4,876 s on 16 vCPUs (AMD EPYC).", "anneals by molecular dynamics, and relaxations with a learned potential, and not DFT (110 atoms): 48 s on one shared H100.", "relaxations with a learned potential, and not DFT (110 atoms): 1 s on one shared H100.", "rev-vdW-DF2 relaxation of a slab in our DFT code, 5 runs (110 atoms): 116 to 188 s each on 16 vCPUs (AMD EPYC).", "rev-vdW-DF2 single point on a slab in our DFT code, with a search for lower electronic states, 4 runs (110 to 139 atoms): 81 to 1,169 s each on 16 vCPUs (AMD EPYC, Intel Xeon).", "a search for a fragment's poses with the learned potential PET-MAD (129 atoms): 3,362 s on 16 vCPUs (Intel Xeon).", "a search for a step's saddles with the learned potential PET-MAD, 2 runs (129 to 139 atoms): 2,225 to 2,810 s each on 16 vCPUs (AMD EPYC, Intel Xeon).", "a search for a fragment's poses among spectators with the learned potential PET-MAD (139 atoms): 1,771 s on 16 vCPUs (Intel Xeon).", "rev-vdW-DF2 search for a saddle and its ends in our DFT code, with the learned potential PET-MAD choosing the steps (139 atoms): 3,801 s on 16 vCPUs (Intel Xeon).", "r²SCAN+rVV10 single point on a slab in our DFT code, with a search for lower electronic states, 2 runs (110 to 139 atoms): 335 to 351 s each on 16 vCPUs (AMD EPYC).", "optB88-vdW single point on a slab in our DFT code, with a search for lower electronic states, 2 runs (110 to 139 atoms): 96 to 207 s each on 16 vCPUs (AMD EPYC, Intel Xeon).", "RPBE single point on a slab in our DFT code, with a search for lower electronic states, 2 runs (110 to 139 atoms): 61 to 173 s each on 16 vCPUs (AMD EPYC, Intel Xeon).", "rev-vdW-DF2 force constants of an adsorbate by finite differences in our DFT code, 5 runs (139 atoms): 1,688 to 5,602 s each on 16 vCPUs (AMD EPYC, Intel Xeon)."]}